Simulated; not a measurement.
{"formula": "C4H10ClN", "space_group": "Pnma", "property": "spin–orbit splittings at the band edges", "method": {"name": "r²SCAN with spin–orbit coupling", "program": "dft", "known_error": "In our tests on 11 semiconductors with no atom heavier than tellurium, r²SCAN's split-off energies were typically 5% under the measured ones (in Carrier and Wei, arXiv:cond-mat/0403409), while its gaps are usually too narrow, and its spin splittings have had only one test against measurement (Sakano et al., arXiv:1205.3005)."}, "notes": ["The bands, and so the gap, were made self-consistent with spin–orbit coupling, with no atom moved.", "The crystal has an inversion, which with time reversal keeps every level twofold, so no band's spins are split.", "Coordinates of k are in the reciprocal axes of the conventional cell.", "The remaining notes are on the crystal's structure and ground state.", "In a crystal of molecules, the gap in r²SCAN+rVV10 was typically 35 to 45% narrower than by G₀W₀ in our tests."], "caution": "The crystal's structure or ground state is in some doubt; see the notes after the results.", "values": {"r²SCAN_gap_without_the_coupling_eV": 5.75, "r²SCAN_gap_with_the_coupling_eV": 5.73, "valence_top_at": "near k = (0.42, 0, 0)", "conduction_bottom_at": "Γ", "valence_spin_splitting_meV": 0, "valence_spin_splitting_coefficient_α_eV_Å": 0, "conduction_spin_splitting_meV": 0, "conduction_spin_splitting_coefficient_α_eV_Å": 0}, "structure": {"cell": {"a": 7.085, "b": 9.151, "c": 8.716}, "sites": [["C", "8d", 0.2357, 0.1654, 0.1087], ["C", "8d", 0.2617, 0.1205, 0.9412], ["H", "4c", 0.3378, 0.25, 0.7501], ["H", "4c", 0.4974, 0.25, 0.8979], ["H", "8d", 0.1041, 0.1211, 0.1533], ["H", "8d", 0.1259, 0.105, 0.8843], ["H", "8d", 0.1521, 0.5236, 0.424], ["H", "8d", 0.1493, 0.624, 0.6795], ["N", "4c", 0.3538, 0.25, 0.8695], ["Cl", "4c", 0.268, 0.25, 0.524]], "relaxed_in": "r²SCAN+rVV10", "starting_structure": "a measured one from the Crystallography Open Database"}, "ground_state": {"method": "r²SCAN+rVV10", "program": "dft", "energy_above_hull_meV_per_atom": 99, "magnetic_order": "none"}, "notes_on_the_results": {"notes": ["Without the coupling, neither edge is a threefold level that lies clear of the other bands, so no split-off energy is given.", "The remaining notes are on the crystal's structure and ground state.", "The crystal's relaxation moved far from the starting structure.", "Its volume ends 9% smaller than in the measured structure from which it began. The calculation leaves out thermal and zero-point expansion."]}, "run_times": {"this_property": ["r²SCAN single point (64 atoms, 16 k-points): 13 s on 4 vCPUs (AMD EPYC).", "r²SCAN single point (64 atoms, 72 k-points): 8 s on 16 vCPUs (AMD EPYC).", "r²SCAN single point with band energies, 3 runs (64 atoms, 16 k-points): from 5 s (bands at 6 k-points) to 14 s (bands at 39 k-points) on 16 vCPUs (AMD EPYC), summing to 27 s.", "r²SCAN+SOC single point with band energies (64 atoms, 16 k-points, with a search for the band edges over many further k-points): 21 s on 16 vCPUs (AMD EPYC).", "Together these used 16 vCPU-minutes."]}}